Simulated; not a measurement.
{"formula": "BSeF", "space_group": "Pm", "property": "electric field gradients and quadrupole couplings", "method": {"name": "r²SCAN+rVV10", "program": "dft", "known_error": "In our tests on 74 crystals, 83 quadrupole couplings of various elements lay typically 10% from the measured ones, and within 25% four times in five, though small ones can be far off."}, "notes": ["The gradients are for atoms at rest. Vzz is the tensor's principal value of largest size. A coupling is the size of eQVzz/h, for the isotope's tabulated quadrupole moment Q (Stone, IAEA, INDC(NDS)-0833, 2021). A site's number counts its element's sites in the structure's order.", "The remaining notes are on the crystal's structure and ground state.", "The gap in r²SCAN+rVV10 is typically 20 to 30% too narrow, by our tests."], "caution": "The crystal's structure or ground state is in some doubt; see the notes after the results.", "structure": {"cell": {"a": 4.684, "b": 3.29, "c": 6.113, "beta": 103.75}, "sites": [["B", "1a", 0, 0, 0], ["B", "1b", 0.415, 0.5, 0.724], ["Se", "1a", 0.1279, 0, 0.695], ["Se", "1b", 0.7317, 0.5, 0.03], ["F", "1a", 0.2321, 0, 0.1806], ["F", "1b", 0.5364, 0.5, 0.5447]], "relaxed_in": "r²SCAN+rVV10", "starting_structure": "a calculated one from the Alexandria database"}, "values": {"sites": {"B1": {"Vzz_1e21_V_per_m2": -0.52, "asymmetry": 0.1, "Vzz_axis": "towards a neighbouring F", "isotope": "11B", "quadrupole_coupling_size_MHz": 0.511, "highest_NQR_line_MHz": 0.256}, "B2": {"Vzz_1e21_V_per_m2": -0.57, "asymmetry": 0.07, "Vzz_axis": "towards a neighbouring F", "isotope": "11B", "quadrupole_coupling_size_MHz": 0.558, "highest_NQR_line_MHz": 0.279}, "Se1": {"Vzz_1e21_V_per_m2": -22.7, "asymmetry": 0.06}, "Se2": {"Vzz_1e21_V_per_m2": -22.8, "asymmetry": 0.08}, "F1": {"Vzz_1e21_V_per_m2": 15.2, "asymmetry": 0.02}, "F2": {"Vzz_1e21_V_per_m2": 15.3, "asymmetry": 0.04}}}, "ground_state": {"method": "r²SCAN+rVV10", "program": "dft", "energy_above_hull_meV_per_atom": 32, "magnetic_order": "none"}, "notes_on_the_results": {"notes": ["By Löwdin's projections, B1's p orbital along the axis of Vzz holds 0.58 electrons, and the two across it 0.74 each on average; B2's p orbital along the axis of Vzz holds 0.58 electrons, and the two across it 0.74 each on average. These counts move charge from anions to cations, so they compare only between sites with like neighbours, and to about 0.03 electron. In our tests an imbalance of under 0.2 electron followed the gradient poorly.", "The remaining notes are on the crystal's structure and ground state.", "The crystal's relaxation moved far from the starting structure."]}, "run_times": {"this_property": ["r²SCAN+rVV10 single point with electric field gradients (6 atoms, 384 k-points): 16 s on 4 vCPUs (AMD EPYC).", "r²SCAN+rVV10 single point (6 atoms, 384 k-points): 19 s on 4 vCPUs (AMD EPYC).", "Together these used 2.3 vCPU-minutes."]}}